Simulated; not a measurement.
{"formula": "Bi12TiO20", "space_group": "I23", "property": "the elastic constants, and the bulk, shear and Young's moduli", "method": {"name": "small strains, starting from the crystal as relaxed in vdW-DF2", "program": "VASP 6.6.1", "run_in": "vdW-DF2", "as_run": ["VASP strained the relaxed crystal, in vdW-DF2."], "in_general": "The cell is strained slightly along each independent direction, its atoms are relaxed, and the elastic constants are read from the stresses, in the ground state's own method and magnetic order. The moduli are Hill's means for a dense polycrystal at 0 K. They say how a perfect crystal gives at first, and nothing of when it yields or breaks. Our DFT code, VASP or ABINIT gives the forces and stresses, and our own scripts fit the constants to them. Outside our DFT code they also relax the atoms, and they correct VASP's stress for its cutoff."}, "notes": ["VASP strained the relaxed crystal, in vdW-DF2."], "structure": {"cell": {"a": 10.564}, "sites": [["Bi", "24f", 0.0151, 0.1792, 0.3174], ["Ti", "2a", 0, 0, 0], ["O", "8c", 0.1919, 0.1919, 0.1919], ["O", "8c", 0.3981, 0.3981, 0.3981], ["O", "24f", 0.0129, 0.3682, 0.7471]], "relaxed_in": "vdW-DF2", "starting_structure": "a calculated one from the Materials Project"}, "values": {"bulk_modulus_in_GPa": 48, "shear_modulus_in_GPa": 26, "Young's_modulus_in_GPa": 65}, "notes_on_the_results": {"notes": ["Elastic constants in GPa (atoms relaxed under strains of about 1%): C₁₁ = 99.0, C₁₂ = 22.7, C₄₄ = 19.4.", "A polycrystal, by Hill's mean: bulk modulus 48.2 GPa, shear modulus 25.5 GPa, Young's modulus 65.0 GPa, Poisson's ratio 0.28."]}, "run_times": {"this_calculation": ["The learned potential PET-OMat, finite-difference Hessian to precondition DFT's relaxation, 3 runs (33 atoms): 5 to 10 s each on 4 vCPUs (AMD EPYC), summing to 25 s.", "VASP, vdW-DF2 relaxation in a fixed cell for the elastic constants, 3 runs (33 atoms, 32 k-points): from 6.8 min (2 steps) to 64 min (10 steps) on 32 vCPUs, summing to 1.8 h.", "Together these used 58 vCPU-hours."]}}